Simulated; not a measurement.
{"formula": "CdSnSbP", "space_group": "Cc", "property": "point defect", "of": {"defect": "O on Sb's site"}, "method": {"name": "HSE06 supercell at one k-point, with the atoms held where r²SCAN+rVV10 left them after a search in PBEsol, and corrected for its size", "program": "VASP 6.6.1, with our DFT code for the band gap and the permittivities, and pydefect 0.10.1 for the correction", "known_error": "Twenty donors' levels were 0.13 eV from measured ones on average, but the eight deeper than 0.1 eV were 0.3 off and the worst 1.2."}, "notes": ["Charges from +1 to −1 were calculated, in a supercell of 48 atoms whose images lie 11.5 Å apart. There, at one mean-value k-point, away from Γ, VASP relaxed eleven defect structures with PBEsol, and then, with r²SCAN+rVV10, the best at each charge that the defect held. A relaxation stops, often at its first step in the second functional, once it is predicted to gain under 4 meV more in the first or 8 meV in the second, and that gain is counted. One that runs out of steps may have up to 50 meV left. The size correction (after Kumagai and Oba) uses a static permittivity of 13.7 to 14.7 by axis, from our DFT code's perturbation theory with r²SCAN. That functional gives this crystal a direct gap of only 0.31 eV, so the permittivity is a rough one, from a coarse k-mesh that avoids the points of high symmetry.", "A shallow level's depth isn't the hybrid's own, since the model takes its mass and permittivity from the study in r²SCAN."], "caution": "Some of these results are doubtful; see the notes after them.", "values": {"host_band_gap_eV": 0.59, "stable_charges": [1, 0], "transition_levels": [{"charges": "+1/0", "above_valence_band_eV": 0.59, "below_conduction_band_eV": 0.0, "kind": "shallow donor"}]}, "structure": {"cell": {"a": 8.801, "b": 8.81, "c": 7.432, "beta": 125.24}, "sites": [["Cd", "4a", 0, 0.1485, 0], ["Sn", "4a", 0.0355, 0.3877, 0.5012], ["Sb", "4a", 0.1457, 0.121, 0.7504], ["P", "4a", 0.1446, 0.3806, 0.251]], "relaxed_in": "r²SCAN+rVV10", "starting_structure": "a calculated one from the Open Quantum Materials Database"}, "ground_state": {"method": "r²SCAN+rVV10", "program": "our DFT code", "energy_above_hull_meV_per_atom": 20, "magnetic_order": "none"}, "notes_on_the_results": {"notes": ["VASP then ran HSE06 on three of the defect's structures and on the perfect cell, with the atoms held. Those are the states that were stable in r²SCAN or might become so, and the hybrid hasn't tested any other charge. The valence-band top is the perfect cell's highest level, moved by r²SCAN's step from its k-point to the true top, and the gap of 0.6 eV is HSE06's by our DFT code. These values leave out spin–orbit coupling, which narrows the ground state's gap by 0.07 eV.", "As the Fermi level rises through the gap, the defect's charge goes from +1 to 0. (+1/0) is shallow: no deeper state of its electron was found, and a hydrogen-like model with a calculated band mass of 0.066 free-electron masses binds it by under 0.01 eV. No negative state was found to be stable in the gap (though the crossing (+1/−1) lies only 0.02 eV inside the conduction band).", "Counting from the valence-band top, the study from r²SCAN+rVV10's energies, in the same gap, has (+1/−1) at 0.37 eV.", "At a charge of +1, it has 2 Sn at 2.04 Å, where Sb had 2 Sn at 2.80 Å and 2 Cd at 2.82 Å (of which 2 Cd are now 3.43 to 3.94 Å away), and lies 0.9 Å off the site.", "With so narrow a gap in r²SCAN the bands are far from parabolic, so the band mass is rough, and so is a shallow level's depth. Only the nearest neighbours are listed, so longer bonds may be left out.", "The remaining notes are on the crystal's structure and ground state.", "In r²SCAN+rVV10, a gap as narrow as this crystal's is often half the real one, or less."]}, "run_times": {"this_property": ["Our DFT code, r²SCAN single point, 2 runs (8 atoms): 9 s (36 k-points) and 16 s (180 k-points) on 4 vCPUs (Intel Xeon 6975P-C).", "Our DFT code, r²SCAN single point with band energies, 5 runs (8 atoms): from 8 s (100 k-points, bands at 1 k-point) to 52 s (100 k-points, bands at 177 k-points) on 4 vCPUs, summing to 1.8 min.", "Our DFT code, HSE06 single point with band energies (8 atoms, 75 k-points, bands at 4 k-points): 2.3 min on 16 vCPUs (AMD EPYC).", "Our DFT code, r²SCAN DFPT permittivity and Born charges with their ground state (8 atoms, 32 k-points): 2.9 min on 4 vCPUs (AMD EPYC 9R45).", "Our DFT code, r²SCAN DFPT Γ-point phonons with their ground state (8 atoms, 32 k-points): 21 min on 4 vCPUs (AMD EPYC 9R45).", "pydefect, finite-size charge corrections, 12 runs: 2 to 3 s each on 4 vCPUs, summing to 33 s.", "Its runs, timed or not, include those on the perfect crystal, and the semilocal search for the defect's structures."]}}